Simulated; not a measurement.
{"formula": "HgGa2Te2S2", "space_group": "C2", "property": "orbital make-up of the electronic states", "method": {"name": "r²SCAN+rVV10, with Löwdin's projections of the states", "program": "our DFT code", "known_error": "In our tests on 61 crystals, our DFT code and VASP agreed within 0.05 eV on a centre and 1 point on a share nine times in ten, but another choice of orbitals often changes a share by 10 to 60% of itself, and typically moves a centre by 0.1 eV, or by 0.3 for an early metal's d and 0.7 for a metal's p."}, "notes": ["Our DFT code projects the states on free atoms' orbitals, made orthogonal by Löwdin's method, and our own script averages over energy, so counts and shares are approximate.", "A shell's centre is the mean energy of the middle 80% of its filled states, over all its element's atoms, and its marks are the means around their 10% and 90% points. Its count includes its share of the bonds, so a formally empty shell has one too.", "Energies are from the valence-band top, and states are counted down to −17 eV. A shell may have gaps between its marks, so its centre is a mean and needn't be a level. Weight in a distant band can pull a mark far out, and the centre too.", "The shares of the highest filled and the lowest empty state are means over any states that are degenerate with them. Those within 0.3 eV can differ, since a flatter band nearby can outweigh that state.", "These states are calculated without spin–orbit coupling, which would split Hg 5d and Te 5p.", "The remaining notes are on the crystal's structure and ground state.", "Without spin–orbit coupling, a narrow gap in r²SCAN+rVV10 of a compound of Sb, Te, Hg or Tl can be too wide as well as too narrow."], "caution": "Some of these results are doubtful; see the notes after them.", "values": {"filled_shells": {"Hg 5d": {"electrons_per_atom": 10.0, "centre_eV": -6.72, "lower_mark_eV": -7.1, "upper_mark_eV": -5.6}, "Ga 4s": {"electrons_per_atom": 1.1, "centre_eV": -7.42, "lower_mark_eV": -13.2, "upper_mark_eV": -4.0}, "Ga 4p": {"electrons_per_atom": 1.8, "centre_eV": null, "lower_mark_eV": null, "upper_mark_eV": -1.6}, "Te 5s": {"electrons_per_atom": 1.7, "centre_eV": -10.76, "lower_mark_eV": -11.7, "upper_mark_eV": -5.5}, "Te 5p": {"electrons_per_atom": 4.3, "centre_eV": -2.23, "lower_mark_eV": -5.7, "upper_mark_eV": -0.6}, "S 3p": {"electrons_per_atom": 4.7, "centre_eV": -2.92, "lower_mark_eV": -6.2, "upper_mark_eV": -1.0}}, "shares_within_0.3_eV_of_the_valence_band_top_percent": {"Te 5p": 71, "S 3p": 16, "Ga 4p": 5, "Te 5s": 3, "Hg 5d": 2, "Ga 4s": 1, "the rest": 3}, "shares_within_0.3_eV_of_the_conduction_band_bottom_percent": {"Te 5p": 16, "Ga 4s": 13, "Ga 4p": 10, "S 3p": 10, "Te 5s": 2, "the rest": 49}, "shares_of_the_highest_filled_state_percent": {"Te 5p": 66, "S 3p": 23, "Ga 4p": 5, "Te 5s": 2, "Hg 5d": 2, "the rest": 2}, "shares_of_the_lowest_empty_state_percent": {"Ga 4p": 14, "Ga 4s": 13, "Te 5p": 12, "S 3p": 6, "Te 5s": 1, "the rest": 53}}, "structure": {"cell": {"a": 8.17, "b": 10.771, "c": 5.843, "beta": 132.31}, "sites": [["Hg", "2a", 0, 0, 0], ["Ga", "2a", 0, 0.514, 0], ["Ga", "2b", 0, 0.7371, 0.5], ["Te", "4c", 0.2098, 0.359, 0.4662], ["S", "4c", 0.2147, 0.6367, 0.9699]], "relaxed_in": "r²SCAN+rVV10", "starting_structure": "a calculated one from the Open Quantum Materials Database"}, "ground_state": {"method": "r²SCAN+rVV10", "program": "our DFT code", "energy_above_hull_meV_per_atom": 51, "magnetic_order": "none"}, "notes_on_the_results": {"notes": ["Part of Ga 4p lies far down, among the s bands, which pull its lower mark down to −12.6 eV, and can pull its centre too, which comes out at −5.50 eV, so neither is given as a value.", "The rest of the states lies in shells that aren't named, such as most elements' outer s, or in no orbital, as between the atoms. At the conduction-band bottom it is so large that the named shells are a poor description. Most metals' empty p shells aren't projected on, so their neighbours' counts and shares take in part of that weight."]}, "run_times": {"this_property": ["Our DFT code, r²SCAN+rVV10 single point with density of states (7 atoms, 5×5×5 k-mesh, 11×11×11 k-mesh for the density of states): 38 s on 16 vCPUs (Intel Xeon)."]}}